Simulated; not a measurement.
{"formula": "Y4RhZn3", "space_group": "P4/mmm", "property": "plasma frequency and Fermi velocity", "method": {"name": "r²SCAN", "program": "The DFT code and BoltzTraP2 26.3.1", "known_error": "In our tests on 28 metals, its plasma frequencies missed the measured ones by 13% in the median and were mostly too high, most of all in the magnets Fe and FeSn, at 1.7 and 2.6 times the measured."}, "notes": ["BoltzTraP2 interpolated the bands from 784 irreducible k-points. The sums over the Fermi surface are at 300 K, without spin–orbit coupling. The plasma frequency is Drude's, unscreened. All electrons are taken to have one mean free path λ, which isn't calculated. Correlations that make electrons heavier are left out."], "structure": {"cell": {"a": 3.521, "c": 14.139}, "sites": [["Y", "2g", 0, 0, 0.1165], ["Y", "2g", 0, 0, 0.3725], ["Rh", "1c", 0.5, 0.5, 0], ["Zn", "1d", 0.5, 0.5, 0.5], ["Zn", "2h", 0.5, 0.5, 0.2471]], "relaxed_in": "r²SCAN", "starting_structure": "a calculated one from the Alexandria database"}, "values": {"plasma_frequency_eV": 4.19, "rms_fermi_velocity_1e5_m_per_s": 4.62, "resistivity_times_mean_free_path_1e-16_ohm_m2": 13.6, "lowest_plasma_frequency_eV": 3.36, "highest_plasma_frequency_eV": 4.55, "resistivity_times_mean_free_path_along_best_axis_1e-16_ohm_m2": 11.9, "resistivity_times_mean_free_path_along_worst_axis_1e-16_ohm_m2": 18.9}, "ground_state": {"method": "r²SCAN", "program": "dft", "energy_above_hull_meV_per_atom": 12, "magnetic_order": "none"}, "notes_on_the_results": {"notes": ["The plasma frequency is 4.55 eV in the ab plane and 3.36 along c, with a root mean square of 4.19. On their own k-mesh, these sums have 0.69 states per eV and atom at the Fermi level.", "The resistivity times λ is 11.9 × 10⁻¹⁶ Ω m² in the ab plane and 18.9 along c, with a harmonic mean of 13.6."]}, "run_times": {"this_property": ["r²SCAN single point with band energies, 2 runs (8 atoms, 256 k-points): 16 s (bands at 57 k-points) and 16 s (bands at 128 k-points) on 4 vCPUs (AMD EPYC).", "r²SCAN single point with band energies, 5 runs (8 atoms, 256 k-points): from 9 s (bands at 308 k-points) to 16 s (bands at 784 k-points) on 16 vCPUs (AMD EPYC), summing to 61 s.", "BoltzTraP2, band interpolation and Boltzmann transport, 4 runs (8 atoms, 7 bands): from 4 s (57 irreducible k-points) to 7 s (784 irreducible k-points) on 4 vCPUs (AMD EPYC), summing to 20 s.", "Together these used 20 vCPU-minutes."]}}